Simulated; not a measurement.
{"formula": "SmP5O14", "space_group": "P2_1/c", "property": "band gap", "method": {"name": "HSE06, without phonons or spin–orbit coupling", "program": "our DFT code"}, "notes": ["Real 4f levels can lie within the gap, and absorb light below it.", "The remaining notes are on the crystal's structure and ground state.", "Sm is calculated as trivalent, with its 4f electrons held in the core, so their moment and levels are left out. Its PAW file is pslibrary's, regenerated with an added f projector that was set by agreement with VASP.", "Sm's empty 4f level may really lie below the conduction band, and narrow the gap."], "caution": "The crystal's structure or ground state is in some doubt; see the notes after the results.", "values": {"band_gap_eV": 7.54, "gap_type": "direct", "valence_top_at": "Γ", "conduction_bottom_at": "Γ", "least_direct_gap_eV": 7.54}, "structure": {"cell": {"a": 8.766, "b": 8.963, "c": 12.983, "beta": 90.64}, "sites": [["Sm", "4e", 0.2227, 0.1908, 0.0015], ["P", "4e", 0.0099, 0.5071, 0.7029], ["P", "4e", 0.1848, 0.745, 0.5], ["P", "4e", 0.2524, 0.5471, 0.1652], ["P", "4e", 0.2752, 0.5517, 0.8362], ["P", "4e", 0.492, 0.003, 0.8272], ["O", "4e", 0.0313, 0.6864, 0.9933], ["O", "4e", 0.0845, 0.119, 0.8515], ["O", "4e", 0.0883, 0.116, 0.1498], ["O", "4e", 0.0875, 0.5687, 0.2067], ["O", "4e", 0.1319, 0.6006, 0.7708], ["O", "4e", 0.2092, 0.5823, 0.4987], ["O", "4e", 0.2668, 0.0962, 0.3837], ["O", "4e", 0.2796, 0.0921, 0.609], ["O", "4e", 0.2752, 0.6932, 0.101], ["O", "4e", 0.295, 0.6851, 0.9128], ["O", "4e", 0.3606, 0.5794, 0.2588], ["O", "4e", 0.4139, 0.5818, 0.7647], ["O", "4e", 0.4164, 0.1158, 0.1237], ["O", "4e", 0.4223, 0.1242, 0.8876]], "relaxed_in": "r²SCAN", "starting_structure": "a calculated one from the Materials Project"}, "ground_state": {"method": "r²SCAN", "program": "our DFT code", "energy_above_hull_meV_per_atom": 0, "band_gap_eV": 6.34, "magnetic_order_without_4f_moments": "none"}, "notes_on_the_results": {"notes": ["The remaining notes are on the crystal's structure and ground state.", "Learned potentials relaxed some other structures of this formula and put them higher, and DFT didn't calculate them, so one may still be lower."], "on_the_method": {"known_error": "In our tests on 19 crystals other than halides to which it gave over 6 eV, HSE06 missed the measured gap, mostly an edge of absorption, by 0.65 eV on average, and was usually too narrow."}}, "run_times": {"this_property": ["Our DFT code, HSE06 single point with band energies (80 atoms, 4 k-points, bands at 4 k-points): 6.9 min on 32 vCPUs (Intel Xeon)."]}}